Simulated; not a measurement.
{"formula": "Sc5ZrZn3", "space_group": "P6_3/mcm", "property": "electric field gradients and quadrupole couplings", "method": {"name": "r²SCAN", "program": "dft", "known_error": "In our tests on 74 crystals, none a known magnet or with a U, 83 quadrupole couplings lay typically 10% from the measured ones, but small ones can be far off, and in four salts with nearly degenerate d orbitals Fe's Mössbauer splittings were mostly 1.6 to 3 times too large."}, "notes": ["The gradients are for atoms at rest. Vzz is the tensor's principal value of largest size. A coupling is the size of eQVzz/h, for the isotope's tabulated quadrupole moment Q (Stone, IAEA, INDC(NDS)-0833, 2021). A site's number counts its element's sites in the structure's order.", "The remaining notes are on the crystal's structure and ground state.", "r²SCAN can give a metal moments that are too large, or that the real one lacks, and can choose the wrong order."], "caution": "Some of these results are doubtful; see the notes after them.", "values": {"sites": {"Sc1": {"Vzz_1e21_V_per_m2": -3.4, "asymmetry": 0.0, "Vzz_axis": "along c (towards a neighbouring Sc)", "isotope": "45Sc", "quadrupole_coupling_size_MHz": 18.1, "highest_NQR_line_MHz": 3.88}, "Sc2": {"Vzz_1e21_V_per_m2": -1.02, "asymmetry": 0.38, "Vzz_axis": "at right angles to c (towards a neighbouring Zn)", "isotope": "45Sc", "quadrupole_coupling_size_MHz": 5.44, "highest_NQR_line_MHz": 1.15}, "Zr": {"Vzz_1e21_V_per_m2": -5.15, "asymmetry": 0.06, "isotope": "91Zr", "quadrupole_coupling_size_MHz": 21.9, "highest_NQR_line_MHz": 6.57}, "Zn": {"Vzz_1e21_V_per_m2": -0.53, "asymmetry": 0.22, "isotope": "67Zn", "quadrupole_coupling_size_MHz": 1.57, "highest_NQR_line_MHz": 0.467}}}, "structure": {"cell": {"a": 8.242, "c": 6.223}, "sites": [["Sc", "4d", "1/3", "2/3", 0], ["Sc", "6g", 0.3292, 0, 0.25], ["Zr", "2b", 0, 0, 0], ["Zn", "6g", 0.6624, 0, 0.25]], "relaxed_in": "r²SCAN", "starting_structure": "a calculated one from the Alexandria database"}, "ground_state": {"method": "r²SCAN", "program": "dft", "energy_above_hull_meV_per_atom": 60, "magnetic_order": "antiferromagnetic", "kind_of_order_is_decided_in_this_method": false}, "notes_on_the_results": {"notes": ["At Zr and Zn, a coarser mesh of k-points may change the gradient by up to a quarter, or by 0.04 × 10²¹ V/m² where it is small.", "The gradients are those of the magnetic state, whose order, uneven filling of the orbitals or slight distortion can give a site a gradient or an asymmetry that the structure's symmetry forbids. Where it makes a site's atoms differ, the largest is given. Vzz runs from −1.02 to −0.91 at Sc2 and from −0.53 to −0.50 at Zn. An NQR line leaves out the hyperfine field of that order, which would split it.", "The remaining notes are on the crystal's structure and ground state.", "The magnetic order is undecided, since the lowest states are too close to rank with confidence."]}, "run_times": {"this_property": ["r²SCAN single point with electric field gradients, 2 runs (36 atoms, spin-polarised): 6.1 min (105 k-points) and 8.6 min (140 k-points) on 16 vCPUs (Intel Xeon)."]}}